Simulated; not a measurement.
{"formula": "Ba2AgNpSe5", "space_group": "Cmc2_1", "property": "Bader charges", "method": {"name": "r²SCAN+rVV10, with Bader's analysis of the density", "program": "our DFT code", "known_error": "In our tests on over 100 crystals, our DFT code's and VASP's mean charges of an element differed by 0.01 e in the median, and by about 0.3 e at most, in perchlorates, where our DFT code's match a calculation with all the electrons."}, "notes": ["Sites are numbered by element in the order of the structure's list, and are given only where an element's atoms differ by 0.05 e or more.", "A Bader charge is not an oxidation state: in a salt it's usually smaller, and in an alloy it also counts how the atoms share the space.", "Our own script averages the atoms' charges, and gives any maximum of the density on a bond between two like atoms of a non-metal or metalloid to those atoms.", "The values leave out spin–orbit coupling.", "The remaining notes are on the crystal's structure and ground state.", "A partly filled 5f shell has several states in r²SCAN, and a calculation can end in one that is up to 0.1 eV per atom above the lowest, with another gap and another ranking of the magnetic orders.", "The ground state's moments on neptunium are the spins alone, without the orbital moments that spin–orbit coupling brings. The real moments on neptunium, and their order, may be quite different, or they may vanish.", "r²SCAN puts the filled 5f levels of neptunium too high and the empty ones too low, so the real gap may be much wider than r²SCAN's.", "r²SCAN+rVV10 can choose the wrong magnetic order, or give one to a crystal that really has none."], "caution": "The crystal's structure or ground state is in some doubt; see the notes after the results.", "values": {"mean_charges_e": {"Ag": 0.23, "Ba": 1.44, "Np": 1.85, "Se": -0.99}, "charges_of_unlike_sites_e": {"Se1": -1.08, "Se2": -1.1, "Se3": -1.03, "Se4": -1.08, "Se5": -0.68}, "mean_basin_volumes_Å3": {"Ag": 21.7, "Ba": 27.0, "Np": 20.0, "Se": 33.1}}, "structure": {"cell": {"a": 4.311, "b": 18.437, "c": 13.139}, "sites": [["Ag", "4a", 0, 0.0606, 0], ["Ba", "4a", 0, 0.3796, 0.1136], ["Ba", "4a", 0, 0.3856, 0.74], ["Np", "4a", 0, 0.2994, 0.4165], ["Se", "4a", 0, 0.003, 0.6731], ["Se", "4a", 0, 0.152, 0.4254], ["Se", "4a", 0, 0.1999, 0.0619], ["Se", "4a", 0, 0.2059, 0.7759], ["Se", "4a", 0, 0.4441, 0.3887]], "relaxed_in": "r²SCAN+rVV10", "starting_structure": "a calculated one from the Alexandria database"}, "ground_state": {"method": "r²SCAN+rVV10", "program": "our DFT code", "energy_above_hull_meV_per_atom": 43, "magnetic_order": "antiferromagnetic"}, "notes_on_the_results": {"notes": ["The remaining notes are on the crystal's structure and ground state.", "The ground state's band edges weren't searched for again with spin–orbit coupling, so its gap with that may be too wide."]}, "run_times": {"this_property": ["Our DFT code, r²SCAN+rVV10 single point with Bader charges (18 atoms, 80 k-points, spin-polarised): 5.3 min on 16 vCPUs (Intel Xeon)."]}}